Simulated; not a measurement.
{"property": "formation energy and charge levels of a defect in a 2D semiconductor or insulator", "host": "monolayer MoSe₂ (2H)", "formula": "MoSe2", "defect": "Cr on a site of Mo", "symbol": "Cr_Mo", "series": ["Atoms on a site of Mo, in monolayer MoSe₂, with what is put in changing", "Monolayers with Cr on the site of a cation, with the host changing"], "method": "Plane-wave PAW DFT in our DFT code, on a free-standing monolayer that repeats only in its plane, with no symmetry and no vibrations. r²SCAN+rVV10 made 71 rough relaxations in a cell of 48 sites at one k-point, from different sites, remade bonds, random moves and net spins, and from the lowest neutral shapes among 120 relaxations in the learned potential PET-MAD and in another. r²SCAN+rVV10 relaxed the lowest few at each charge in the main cell of 108 sites at Γ, and HSE06, which has no dispersion here, relaxed the lowest few of those, and each charge's shape at the next. r²SCAN+rVV10 also tried HSE06's lowest. rev-vdW-DF2 relaxed only r²SCAN+rVV10's lowest, or failing that HSE06's. Each of these three functionals has its own lattice, which is held. Forces were brought under 0.025 eV/Å. The charges from −2 to +2 were tried. The screened hybrid is a single point on HSE06's structure. It is r²SCAN with a share of exact exchange that follows the sheet's calculated screening, from 6% at short range to 100% at long range. Spin–orbit coupling is only in the values that name it, which are single points with any moment along the normal. Each listed charge's lowest state in the main cell was tested by our DFT code's search for lower electronic states. A charged cell is corrected to a lone defect by our own form of the dielectric-slab correction (after Komsa and others, Phys. Rev. X 4, 031044), with r²SCAN+rVV10's static polarisabilities and the far atoms' potentials.", "lab_check_and_known_error": "This kind missed its lab check for levels, sites and ionisation energies, and passed it for the type of doping. The levels were measured by tunnelling in Mo and W dichalcogenides on substrates, while these sheets are free, and are themselves uncertain by 0.1 to 0.35 eV. With spin–orbit shifts added, HSE06's one-electron levels missed 21 measured depths by 0.30 eV on average (14% of the gap, against a mark of 10%), mostly by being shallower, and ordered 87% of clearly different pairs rightly. Its charge transition levels missed 12 by 0.29 eV (15%), the screened hybrid's by 0.27 (14%), and both ordered only 55% rightly. HSE06 had the measured type of doping in 24 of 26 cases, and the site, shape or spin in 10 of 14, some of them measured on thicker crystals, and two hosts' ionisation energies missed by 3% on average. Before doubtful measurements were set aside those were 25 of 29, 10 of 15 and, for three hosts, 6%. No formation energy was checked against a measurement. In r²SCAN+rVV10, and mostly in Mo and W dichalcogenides, a cell about twice as large moved formation energies and levels by 0.02 eV on average (under 1% of the mean energy or gap), though a shallow carrier's can move by 0.2. In that functional VASP repeated 49 formation energies to 0.02 eV on average (0.7% of their mean size), and 99 levels to under 0.01 eV (0.3% of the gap). In 59 cases from across this kind, a search with three times the starts found an HSE06 state that was over 0.1 eV lower (4% of a typical gap) at 10 of 195 charges, by up to 0.85 eV, though at none in a Mo or W dichalcogenide.", "definitions": "A defect counts as named while its guests stay near their sites and no other atom leaves its own by most of a bond. Other defects of the same atoms, such as swaps, weren't searched in full. Charge transition levels are thermodynamic, between the lowest shapes and spins found at each charge, and include the weakly screened energy of charging a sheet in vacuum. Of the band gaps, only the screened hybrid's and G₀W₀'s have that energy too, so a level just beyond another method's edge (a negative depth) can be inside a free sheet's gap. The screened hybrid's depths can be a few tenths of an eV too large, as its gap is mostly wider than G₀W₀'s and lacks spin–orbit coupling. A substrate or a dielectric would narrow the gap, and make donors and acceptors shallower. A carrier spreads over the cell if its mean weight on the outer half of the atoms is over 60% of that on all. A charge that is only such a carrier isn't counted, and a method that doesn't hold a charge has no value for its levels. A defect that is positive at mid-gap acts as a donor, and one that is negative as an acceptor, while a neutral one may still be a deep trap. There two charges are given where a level lies within 0.1 eV, and a neutral defect's spread carrier counts as given up. The screening length is 2π times the in-plane polarisability. One-electron levels are Kohn–Sham eigenvalues above that method's valence band, aligned by the far atoms with no charge correction. They're among the ten bands on either side of the last filled one, less those that spread over the cell. Without spin or spin–orbit coupling each holds two electrons. HSE06's solid reservoirs have r²SCAN+rVV10's cells, which are scaled to its own minimum unless they hold layers, chains or molecules. In a limit that is rich in one of the host's elements, the monolayer sets the other's, and no further compound is considered. A method in which the monolayer is unstable against its elements has no such limits. Heights count from the bent sheet, and nearest atoms are in Å from the defect's middle, with z along the normal. Moments are Hirshfeld's. A small v is a vacancy.", "notes": ["The functionals differ over magnetic metals, and HSE06 suits them least, so formation energies from metallic Cr are less sure, though the levels don't rest on that. In HSE06, r²SCAN+rVV10 and rev-vdW-DF2 that metal has 3.2, 2.4 and 0.7 μB, and a cohesion of 2.8, 3.7 and 4.3 eV an atom.", "Cr_Mo(+1) has opposed moments in HSE06, which favours them, so it may be a broken-symmetry stand-in for the true spin state.", "Cr_Mo(0) has opposed moments in HSE06, which favours them, so it may be a broken-symmetry stand-in for the true spin state. Its largest moment is 2.4 μB there, and 1.6 in r²SCAN+rVV10.", "Cr_Mo(0) ended with other moments in rev-vdW-DF2 than it started with.", "Cr_Mo(-1) has opposed moments in HSE06, which favours them, so it may be a broken-symmetry stand-in for the true spin state. Its largest moment is 2.4 μB there, and 1.9 in r²SCAN+rVV10.", "Cr_Mo(-1) ended with other moments in rev-vdW-DF2 than it started with.", "Cr_Mo(-2) has opposed moments in HSE06, which favours them, so it may be a broken-symmetry stand-in for the true spin state. Its largest moment is 2.5 μB there, and 2.2 in r²SCAN+rVV10.", "At the charge +2, HSE06 didn't hold a further hole at the defect.", "In the screened hybrid the charge +1 is stable over less than 0.15 eV, which is within the method's error."], "host_values": {"lattice_constants_Å": {"HSE06": [3.281], "r²SCAN+rVV10": [3.304], "rev-vdW-DF2": [3.304]}, "bonds_in_HSE06_Å": {"Mo–Se": [2.51]}, "band_gap_eV": {"HSE06": 1.98, "screened hybrid": 2.44, "r²SCAN+rVV10": 1.57, "rev-vdW-DF2": 1.49, "r²SCAN+rVV10 with spin–orbit coupling": 1.46, "G₀W₀ from r²SCAN, on HSE06's structure": 2.18}, "valence_band_from_the_vacuum_eV": {"HSE06": -5.72, "screened hybrid": -5.99, "r²SCAN+rVV10": -5.58, "rev-vdW-DF2": -5.53, "r²SCAN+rVV10 with spin–orbit coupling": -5.48}, "static_screening_length_in_r²SCAN+rVV10_Å": 49.5, "carriers_trapped_by_the_perfect_sheet": {"about": "In the same cells and methods, the sheet with no defect was searched for a pair of holes or of electrons that traps itself, from joined atoms and broken bonds, and in HSE06 for a single carrier, from a few distortions. A positive depth means that they are lower trapped than in the band, and a negative one that the state is metastable. No barrier to trapping was calculated, and none of this was checked against a measurement.", "states": [{"carriers": "an electron", "structure_in_HSE06": "No bond is made or broken. The largest moment is 0.53 μB, on Mo.", "transition": "(0/-1)", "below_the_conduction_band_eV": {"HSE06": -0.29, "screened hybrid": -0.07}}]}, "formation_energy_eV_per_formula_unit": {"HSE06": -2.31, "r²SCAN+rVV10": -2.05, "rev-vdW-DF2": -1.85}}, "formation_energy_when_neutral_eV": {"from bcc Cr and bcc Mo": {"HSE06": 1.5, "r²SCAN+rVV10": 1.0, "rev-vdW-DF2": 0.72}, "on the two limits": "They are lower bounds, since a guest's own compounds with the host's elements may form first, which can raise them by several eV.", "Mo-rich, with Cr from bcc Cr": {"HSE06": 1.5, "r²SCAN+rVV10": 1.0, "rev-vdW-DF2": 0.72}, "Se-rich, with Cr from bcc Cr": {"HSE06": -0.81, "r²SCAN+rVV10": -1.05, "rev-vdW-DF2": -1.13}}, "charge_with_the_Fermi_level_at_mid_gap": {"HSE06": "0", "screened hybrid": "0", "r²SCAN+rVV10": "0", "rev-vdW-DF2": "0"}, "charges_stable_within_the_gap": {"HSE06": [0, -1], "screened hybrid": [1, 0, -1]}, "charge_transition_levels": [{"transition": "(+1/0)", "from_the_vacuum_eV": {"HSE06": -5.86, "screened hybrid": -5.87}, "above_the_valence_band_eV": {"HSE06": -0.14, "screened hybrid": 0.11}, "below_the_conduction_band_eV": {"HSE06": 2.12, "screened hybrid": 2.32}}, {"transition": "(0/-1)", "from_the_vacuum_eV": {"HSE06": -4.22, "screened hybrid": -4.18, "r²SCAN+rVV10": -4.19, "rev-vdW-DF2": -3.99, "r²SCAN+rVV10 with spin–orbit coupling": -4.19}, "above_the_valence_band_eV": {"HSE06": 1.5, "screened hybrid": 1.8, "r²SCAN+rVV10": 1.39, "rev-vdW-DF2": 1.54, "r²SCAN+rVV10 with spin–orbit coupling": 1.29}, "below_the_conduction_band_eV": {"HSE06": 0.47, "screened hybrid": 0.63, "r²SCAN+rVV10": 0.18, "rev-vdW-DF2": -0.05, "r²SCAN+rVV10 with spin–orbit coupling": 0.17}}, {"transition": "(-1/-2)", "from_the_vacuum_eV": {"HSE06": -3.39, "screened hybrid": -3.32, "r²SCAN+rVV10": -3.32, "rev-vdW-DF2": -3.15, "r²SCAN+rVV10 with spin–orbit coupling": -3.32}, "above_the_valence_band_eV": {"HSE06": 2.33, "screened hybrid": 2.67, "r²SCAN+rVV10": 2.26, "rev-vdW-DF2": 2.38, "r²SCAN+rVV10 with spin–orbit coupling": 2.16}, "below_the_conduction_band_eV": {"HSE06": -0.35, "screened hybrid": -0.23, "r²SCAN+rVV10": -0.69, "rev-vdW-DF2": -0.89, "r²SCAN+rVV10 with spin–orbit coupling": -0.7}, "notes_on_the_results": {"caution": ["In HSE06 and the screened hybrid the perfect sheet's own level for trapped electrons is deeper than this one or within 0.2 eV of it, so in this step the defect holds them little better, if at all."]}}], "agreement_of_the_methods": "HSE06, r²SCAN+rVV10 and rev-vdW-DF2 agree on the sign of the formation energy from the elements, and span 0.78 eV, or 52% of the largest. HSE06, screened hybrid, r²SCAN+rVV10 and rev-vdW-DF2 agree on its charge at mid-gap. From the vacuum, the 2 functionals' (+1/0) levels span 0.01 eV, or 1% of HSE06's gap. From the vacuum, the 4 functionals' (0/-1) levels span 0.23 eV, or 12% of HSE06's gap. From the vacuum, the 4 functionals' (-1/-2) levels span 0.24 eV, or 12% of HSE06's gap.", "states": [{"charge": 1, "method": "HSE06", "net_spin_μB": 1, "structure": "One Cr lies on a site of Mo, with 6 Se at 2.46 (×2) and 2.49 (×4) Å and 6 Mo at 3.27 (×2), 3.33 (×2) and 3.35 (×2) Å.", "largest_moments_μB": ["Cr 2.49", "Mo -0.29", "Mo -0.29", "Mo -0.27", "Mo -0.27", "Se -0.12", "Se -0.12"], "Bader_charges_e": ["Cr +1.07"], "one_electron_levels_in_the_gap_eV": {"HSE06": ["1.11: up, empty, 53% on Mo, 33% on Se, 14% on Cr", "1.40: up, empty, 53% on Mo, 33% on Se, 15% on Cr", "1.46: up, empty, 56% on Mo, 32% on Se, 12% on Cr", "0.44: down, empty, 63% on Mo, 30% on Se, 7% on Cr"]}, "charge_correction_eV": 0.7, "nearest_atoms": ["Cr 0.00 0.00 0.00", "Se 1.59 -0.92 1.63", "Se 1.59 -0.92 -1.63", "Se -0.01 1.91 1.61", "Se -0.01 1.91 -1.61", "Se -1.66 -0.94 1.61", "Se -1.66 -0.94 -1.61", "Mo 1.62 -2.85 0.00", "Mo 3.27 0.02 0.00", "Mo -1.67 -2.87 0.00", "Mo 1.65 2.89 0.00", "Mo -1.65 2.92 0.00", "Mo -3.35 -0.03 0.00"], "next_states_found": [{"higher_by_eV": {"HSE06": 0.48}, "net_spin_μB": 3, "structure": "One Cr lies 0.15 Å sideways from a site of Mo, with 6 Se at 2.45 (×2), 2.49 (×2) and 2.53 (×2) Å and 5 Mo at 3.20, 3.24, 3.27, 3.36 and 3.49 Å."}]}, {"charge": 0, "method": "HSE06", "net_spin_μB": 0, "structure": "One Cr lies on a site of Mo, with 6 Se at 2.47 Å and 6 Mo at 3.31 Å.", "largest_moments_μB": ["Cr 2.38", "Mo -0.29", "Mo -0.29", "Mo -0.29", "Mo -0.29", "Mo -0.29", "Mo -0.29"], "Bader_charges_e": ["Cr +1.07"], "one_electron_levels_in_the_gap_eV": {"HSE06": ["1.51: up, empty, 64% on Mo, 26% on Se, 9% on Cr", "1.62 (×2): up, empty, 49% on Mo, 36% on Se, 16% on Cr"], "r²SCAN+rVV10 with spin–orbit coupling": ["1.03: empty", "1.22 (×2): empty"]}, "nearest_atoms": ["Cr 0.00 0.00 0.00", "Se -1.62 -0.94 1.61", "Se -1.62 -0.93 -1.61", "Se 0.00 1.87 1.61", "Se 0.00 1.87 -1.62", "Se 1.62 -0.94 -1.62", "Se 1.62 -0.94 1.62", "Mo 1.66 -2.86 0.00", "Mo 3.31 0.00 0.00", "Mo 1.65 2.87 0.00", "Mo -1.66 -2.86 0.00", "Mo -1.65 2.87 0.00", "Mo -3.31 0.00 0.00"], "next_states_found": [{"higher_by_eV": {"HSE06": 0.5}, "net_spin_μB": 2, "structure": "One Cr lies 0.17 Å sideways from a site of Mo, with 6 Se at 2.43 (×2) and 2.50 (×4) Å and 4 Mo at 3.17 (×2) and 3.31 (×2) Å."}]}, {"charge": -1, "method": "HSE06", "net_spin_μB": 1, "structure": "One Cr lies 0.14 Å sideways from a site of Mo, with 6 Se at 2.44 (×2) and 2.48 (×4) Å and 6 Mo at 3.21 (×2), 3.29 (×2) and 3.47 (×2) Å.", "largest_moments_μB": ["Cr 2.42", "Mo -0.28", "Mo -0.28", "Mo -0.22", "Mo -0.22", "Se -0.09", "Se -0.09"], "Bader_charges_e": ["Cr +1.10"], "one_electron_levels_in_the_gap_eV": {"HSE06": ["0.79: up, filled, 58% on Mo, 33% on Se, 10% on Cr", "1.68: up, empty, 57% on Mo, 30% on Se, 13% on Cr", "1.90: up, empty, 45% on Mo, 37% on Se, 18% on Cr", "0.04: down, filled, 65% on Mo, 29% on Se, 6% on Cr", "0.16: down, filled, 66% on Mo, 28% on Se, 5% on Cr", "0.39: down, filled, 65% on Mo, 30% on Se, 5% on Cr"], "r²SCAN+rVV10 with spin–orbit coupling": ["0.07: filled", "0.32: filled", "0.85: filled", "1.27: empty"]}, "charge_correction_eV": 0.73, "nearest_atoms": ["Cr 0.00 0.00 0.00", "Se 0.15 1.90 -1.59", "Se 1.72 -0.82 1.59", "Se 1.72 -0.82 -1.59", "Se 0.15 1.90 1.59", "Se -1.56 -0.90 1.64", "Se -1.56 -0.90 -1.64", "Mo -3.21 0.04 0.00", "Mo -1.57 -2.80 0.00", "Mo -1.51 2.92 0.00", "Mo 1.78 -2.77 0.00", "Mo 3.47 0.13 0.00", "Mo 1.84 2.94 0.00"], "next_states_found": [{"higher_by_eV": {"HSE06": 0.46}, "net_spin_μB": 3, "structure": "One Cr lies 0.15 Å sideways from a site of Mo, with 6 Se at 2.43 (×2) and 2.51 (×4) Å and 4 Mo at 3.20 (×2) and 3.30 (×2) Å."}]}, {"charge": -2, "method": "HSE06", "net_spin_μB": 2, "structure": "One Cr lies 0.16 Å sideways from a site of Mo, with 6 Se at 2.46 (×4) and 2.50 (×2) Å and 6 Mo at 3.20 (×2), 3.36 (×2) and 3.50 (×2) Å.", "largest_moments_μB": ["Cr 2.51", "Mo 0.44", "Mo 0.43", "Mo -0.37", "Mo -0.36", "Mo -0.15", "Mo -0.15"], "Bader_charges_e": ["Cr +1.14"], "one_electron_levels_in_the_gap_eV": {"HSE06": ["0.86: up, filled, 50% on Mo, 37% on Se, 12% on Cr", "0.98: up, filled, 62% on Mo, 29% on Se, 9% on Cr", "0.23: down, filled, 64% on Mo, 29% on Se, 7% on Cr", "0.40: down, filled, 63% on Mo, 31% on Se, 6% on Cr", "0.51: down, filled, 62% on Mo, 33% on Se, 5% on Cr"], "r²SCAN+rVV10 with spin–orbit coupling": ["0.15: filled", "0.39: filled", "0.42: filled", "1.02: filled", "1.08: filled"]}, "charge_correction_eV": 2.92, "nearest_atoms": ["Cr 0.00 0.00 0.00", "Se 0.00 1.96 1.56", "Se 0.00 1.96 -1.56", "Se 1.66 -0.80 1.62", "Se 1.66 -0.80 -1.63", "Se -1.66 -0.80 1.63", "Se -1.66 -0.80 -1.63", "Mo -1.68 -2.72 0.00", "Mo 1.68 -2.72 0.00", "Mo 1.68 3.06 0.00", "Mo -1.68 3.07 0.00", "Mo -3.36 0.16 0.00", "Mo 3.36 0.16 0.00"], "next_states_found": [{"higher_by_eV": {"HSE06": 0.35}, "net_spin_μB": 0, "structure": "One Cr lies 0.13 Å sideways from a site of Mo, with 6 Se at 2.46 (×4) and 2.51 (×2) Å and 6 Mo at 3.22, 3.24, 3.35, 3.42, 3.46 and 3.51 Å. Its moments are opposed (a broken-symmetry state), so this isn't a true gap between multiplets."}, {"higher_by_eV": {"HSE06": 0.45}, "net_spin_μB": 4, "structure": "One Cr lies 0.16 Å sideways from a site of Mo, with 6 Se at 2.44 (×2) and 2.51 (×4) Å and 4 Mo at 3.20 (×2) and 3.37 (×2) Å. Its moments are opposed (a broken-symmetry state), so this isn't a true gap between multiplets."}]}], "run_times": ["r²SCAN+rVV10 single point in our DFT code (48 atoms): 16 s on 4 vCPUs (AMD EPYC).", "r²SCAN+rVV10 rough relaxations of the search, up to eight in turn, in our DFT code, 19 runs (48 atoms): 45 to 2,768 s each on 4 vCPUs (AMD EPYC, Intel Xeon).", "relaxations with a learned potential, and not DFT (48 atoms): 9 s on one shared H100.", "relaxations with the learned potential PET-MAD, and not DFT (48 atoms): 60 s on 16 vCPUs (AMD EPYC).", "r²SCAN+rVV10 single point in our DFT code, 5 runs (108 atoms): 37 to 158 s each on 16 vCPUs (AMD EPYC).", "r²SCAN+rVV10 relaxation in our DFT code, 10 runs (108 atoms): 95 to 430 s each on 16 vCPUs (AMD EPYC, Intel Xeon).", "HSE06 single point in our DFT code (108 atoms): 18 s on one H200.", "HSE06 relaxation in our DFT code, 9 runs (108 atoms): 16 to 41 s each on one H200.", "HSE06 relaxation in our DFT code, 5 runs (108 atoms): 18 to 27 s each on one H100.", "HSE06 search for a lower electronic state in our DFT code (108 atoms): 67 s on one H100.", "screened hybrid single point in our DFT code (108 atoms): 23 s on one H200.", "screened hybrid single point with a search for a lower electronic state in our DFT code, 4 runs (108 atoms): 88 to 113 s each on one H200.", "rev-vdW-DF2 single point in our DFT code (108 atoms): 30 s on 16 vCPUs (AMD EPYC).", "rev-vdW-DF2 relaxation with a search for a lower electronic state in our DFT code, 4 runs (108 atoms): 215 to 226 s each on 16 vCPUs (AMD EPYC).", "HSE06 search for a lower electronic state in our DFT code, 3 runs (108 atoms): 45 to 56 s each on one H200.", "r²SCAN+rVV10 search for a lower electronic state in our DFT code, 3 runs (108 atoms): 286 to 337 s each on 16 vCPUs (AMD EPYC).", "r²SCAN+rVV10 spin–orbit single point in our DFT code (108 atoms): 14 s on one H200.", "r²SCAN+rVV10 spin–orbit single point with a search for a lower electronic state in our DFT code, 2 runs (108 atoms): 36 to 39 s each on one H200.", "r²SCAN+rVV10 spin–orbit single point with a search for a lower electronic state in our DFT code (108 atoms): 47 s on one H100."]}